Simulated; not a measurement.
{"formula": "BaCo2O4", "space_group": "Pmmn", "property": "relaxed structure and formation energy", "method": {"name": "r²SCAN+U (U = 2.3 eV on Co)", "program": "dft", "known_error": "On oxides and halides with a U in our tests, it missed measured formation enthalpies by 0.03 eV per atom and volumes by 1% on average. Its competing phases and elements may have used any of our builds. Put on one zero, their energies agreed within 0.13 meV per atom in nine of ten, but about one magnetic run in fifty ended in another state."}, "notes": ["A learned potential took the relaxation's first steps, and DFT finished it. No distortion of lower symmetry was looked for, except any that an order of spins or orbitals brings, so the crystal may be unstable against one.", "The hull is built from a list of measured and predicted phases of these elements, in the same method. Most of those were relaxed by a learned potential and then loosely by DFT, which in a few left the potential's cell as it was.", "The energies of the metals with a U, and of O₂, F₂ and Cl₂, each have a shift that is fitted to measured formation enthalpies.", "A label such as Ba1 counts that element's sites, in the structure's order.", "The formation energy is relative to bcc Ba, Co's fitted energy and O₂'s fitted energy.", "In a compound of low-spin Fe, Co or Ni without moments, the gap in r²SCAN+U can be too wide as well as too narrow."], "structure": {"origin_choice": 2, "cell": {"a": 5.736, "b": 12.08, "c": 4.984}, "sites": [["Ba", "2a", 0.25, 0.25, 0.1276], ["Ba", "2b", 0.25, 0.75, 0.4452], ["Co", "4c", 0, 0, 0], ["Co", "4e", 0.25, 0.0022, 0.4993], ["O", "4e", 0.25, 0.0822, 0.8263], ["O", "4e", 0.25, 0.579, 0.1616], ["O", "8g", 0.0021, 0.583, 0.666]], "relaxed_in": "r²SCAN+U (U = 2.3 eV on Co)", "before_relaxation": {"source": "a guess, made by putting other elements into another crystal's structure, and relaxing or resizing it with learned potentials", "space_group": "Pmmn", "origin_choice": 2, "cell": {"a": 5.738, "b": 12.068, "c": 4.979}, "sites": [["Ba", "2a", 0.25, 0.25, 0.1253], ["Ba", "2b", 0.25, 0.75, 0.4486], ["Co", "4c", 0, 0, 0], ["Co", "4e", 0.25, 0.0022, 0.4986], ["O", "4e", 0.25, 0.0818, 0.8263], ["O", "4e", 0.25, 0.5791, 0.1616], ["O", "8g", 0.0015, 0.5828, 0.6662]]}}, "values": {"formation_energy_eV_per_atom": -1.771, "energy_above_hull_meV_per_atom": 14, "band_gap_eV": 2.55, "gap_is_direct": false, "least_direct_gap_eV": 2.73, "density_g_per_cm3": 6.14, "volume_Å3_per_atom": 12.33, "magnetic_order": "none", "dimensions_of_bonding": 3, "is_polar": false, "nearest_neighbours_Å": {"Co–O": 1.9, "Ba–O": 2.5}, "neighbours": {"Ba1 and Ba2": "6 O at 2.50 to 2.70 Å", "Co1 and Co2": "6 O at 1.90 to 1.95 Å [CoO₆ octahedron, angles 83 to 97°]", "O1 and O2": "3 Co at 1.90 to 1.95 Å and 1 Ba at 2.50 to 2.52 Å", "O3": "3 Co (1 at 1.93 and 2 at 1.94 Å) and 2 Ba at 2.69 and 2.70 Å"}, "shortest_distances_of_other_pairs_Å": {"Co–Co": 2.87, "Ba–Co": 3.06, "Ba–Ba": 3.57}, "lowest_mixture_of_other_formulas": [{"formula": "Ba8Co7O21", "space_group": "Cc", "share_of_atoms": 0.367, "formation_energy_eV_per_atom": -2.042, "structure_is_from": "the Materials Project"}, {"formula": "Co3O4", "space_group": "Fd-3m", "share_of_atoms": 0.357, "formation_energy_eV_per_atom": -1.309, "structure_is_from": "the Materials Project"}, {"formula": "Ba2Co2O5", "space_group": "P2_1", "share_of_atoms": 0.276, "formation_energy_eV_per_atom": -2.057, "structure_is_from": "our own calculations"}], "energy_above_that_mixture_meV_per_atom": 14}, "notes_on_the_results": {"notes": ["Through its 6 O, Ba1 shares edges with 2 Ba and 6 Co, and corners with 6 Co. Through its 6 O, Ba2 shares faces with 2 Co, edges with 2 Ba, and corners with 12 Co. Through its 6 O, Co1 shares edges with 2 Ba and 6 Co, and corners with 4 Ba. Through its 6 O, Co2 shares a face with 1 Ba, edges with 1 Ba and 6 Co, and corners with 5 Ba.", "Learned potentials relaxed some other structures of this formula and put them higher, and DFT didn't calculate them. The nearest are in space groups Cmc2_1 and Pnma, and are estimated to lie about 105 and 200 meV per atom higher.", "The relaxed crystal is itself among the listed phases, one built by analogy with a form of BaCr₂O₄.", "No lower state came from starting with parallel or opposed spins.", "Occupations of the d shells' natural orbitals, out of 1 for each spin, with U = 2.3 eV on Co: Co1, 0.99 × 3, 0.34, 0.33 in both spins; Co2, 0.99 × 3, 0.34, 0.33 in both spins.", "A run that starts from free atoms' orbitals, with high parallel spins, ends instead in another insulating state with moments of 3.0 μB. That lies 272 meV per atom above the lowest state that a search of the orbitals finds, with both on a starting guess that a learned potential had relaxed and DFT hadn't.", "The band gap is indirect, from a point near k = (0.32, 0, 0.12) to Γ. The least direct gap lies at a point near k = (0.19, 0, 0). Here k is in the reciprocal axes of the conventional cell."]}, "run_times": {"relaxation_and_ground_state": ["The learned potential PET-OMat, first guess at the structure, which DFT may not use (28 atoms): 15 s on 4 vCPUs (AMD EPYC).", "r²SCAN+U single point, 4 runs (28 atoms, 24 k-points): from 13 s (light settings) to 47 s (spin-polarised) on 4 vCPUs (AMD EPYC), summing to 2.4 min.", "r²SCAN+U single point, 8 runs: from 17 s to 41 s (both of those: 28 atoms, 80 k-points, spin-polarised, light settings) on 16 vCPUs (AMD EPYC), summing to 3.8 min.", "r²SCAN+U search for the lowest filling of the orbitals, 2 runs (28 atoms, 8 k-points, spin-polarised, light settings): 12 to 26 min each on 4 vCPUs (AMD EPYC).", "r²SCAN+U relaxation (28 atoms, 24 k-points, 5 steps): 11 s on 16 vCPUs (AMD EPYC).", "r²SCAN+U single point with band energies, 3 runs (28 atoms, 120 k-points): from 14 s (bands at 10 k-points) to 33 s (bands at 37 k-points) on 16 vCPUs (AMD EPYC), summing to 78 s.", "Together these used 4.1 vCPU-hours."]}}